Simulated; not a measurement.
{"formula": "CaLa4Sb5", "space_group": "Immm", "property": "Mössbauer parameters", "of": {"nucleus": "121Sb"}, "method": {"name": "r²SCAN+rVV10", "program": "dft", "known_error": "In our tests its isomer shifts missed 16 measured ones by 0.5 mm/s on average, and its quadrupole couplings missed 83 measured ones of various elements, three of them Sb's, by 10% in the median."}, "notes": ["The parameters are for atoms at rest. Velocities are for the γ ray of 37.13 keV. The coupling is eQVzz, for the ground level's tabulated quadrupole moment Q of −543 mb (Stone, IAEA, INDC(NDS)-0833, 2021). A site's number counts its element's sites in the structure's order.", "The isomer shift is against InSb, from the density at the nucleus by a straight line that is fitted to the measured shifts of 16 sites. In our tests that line put InSb itself at +0.47 mm/s, and not at zero. How well it ranks similar crystals hasn't been tested.", "Spin–orbit coupling is left out, which can move the gradients at and beside Sb. In our tests it moved some heavy elements' by next to nothing, and Bi's in Bi₂Se₃ by over half."], "caution": "Some of these results are doubtful; see the notes after them.", "structure": {"cell": {"a": 4.61, "b": 6.501, "c": 22.981}, "sites": [["Ca", "2a", 0, 0, 0], ["La", "4i", 0, 0, 0.1984], ["La", "4i", 0, 0, 0.4017], ["Sb", "2d", 0.5, 0, 0.5], ["Sb", "4j", 0.5, 0, 0.1002], ["Sb", "4j", 0.5, 0, 0.3003]], "relaxed_in": "r²SCAN+rVV10", "starting_structure": "a calculated one from the Alexandria database"}, "values": {"sites": {"Sb1": {"isomer_shift_mm_per_s": 0.88, "quadrupole_coupling_mm_per_s": -1.25, "Vzz_1e21_V_per_m2": 2.86, "asymmetry": 0.02, "Vzz_axis": "along b (towards a neighbouring Ca)"}, "Sb2": {"isomer_shift_mm_per_s": 0.81, "quadrupole_coupling_mm_per_s": -0.18}, "Sb3": {"isomer_shift_mm_per_s": 0.83, "quadrupole_coupling_mm_per_s": 0.91, "Vzz_1e21_V_per_m2": -2.07, "asymmetry": 0.6, "Vzz_axis": "along b (towards a neighbouring La)"}}, "mean_isomer_shift_mm_per_s": 0.83}, "ground_state": {"method": "r²SCAN+rVV10", "program": "dft", "energy_above_hull_meV_per_atom": 54, "magnetic_order": "none"}, "notes_on_the_results": {"notes": ["At Sb2, a coarser mesh of k-points changes the quadrupole coupling by 0.05 mm/s.", "So its gradient, in 10²¹ V/m², isn't given as a value: Vzz = +0.40 along b (towards a neighbouring La) and η = 0.85.", "By Löwdin's projections, Sb1's valence shell holds 1.57 s and 3.95 p electrons, of which the p orbital along the axis of Vzz holds 1.37 electrons, and the two across it 1.29 each on average; Sb2's valence shell holds 1.58 s and 3.94 p electrons, of which the p orbital along the axis of Vzz holds 1.28 electrons, and the two across it 1.33 each on average; Sb3's valence shell holds 1.56 s and 3.87 p electrons, of which the p orbital along the axis of Vzz holds 1.30 electrons, and the two across it 1.29 each on average. These counts move charge from anions to cations, so they compare only between sites with like neighbours, and to about 0.03 electron. In our tests an imbalance of under 0.2 electron followed the gradient poorly. In a few test crystals an s electron was worth about −19 mm/s of shift, and a p electron +1.", "The remaining notes are on the crystal's structure and ground state.", "Spin–orbit coupling takes the ground state's density of states at the Fermi level from 0.49 to 0.39 per eV per atom."]}, "run_times": {"this_property": ["r²SCAN+rVV10 single point with electric field gradients, 2 runs (10 atoms): 17 s (560 k-points) and 41 s (1,280 k-points) on 16 vCPUs (AMD EPYC).", "r²SCAN+rVV10 single point (10 atoms, 336 k-points): 22 s on 16 vCPUs (AMD EPYC).", "Together these used 21 vCPU-minutes."]}}